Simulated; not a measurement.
{"formula": "SrRhSn5", "space_group": "P4/mmm", "property": "electric field gradients and quadrupole couplings", "method": {"name": "r²SCAN", "program": "dft", "known_error": "In our tests on 74 crystals, 83 quadrupole couplings of various elements lay typically 10% from the measured ones, and within 25% four times in five, though small ones can be far off."}, "notes": ["The gradients are for atoms at rest. Vzz is the tensor's principal value of largest size. A coupling is the size of eQVzz/h, for the isotope's tabulated quadrupole moment Q (Stone, IAEA, INDC(NDS)-0833, 2021). A site's number counts its element's sites in the structure's order.", "Spin–orbit coupling is left out, which can move the gradients at and beside Sn. In our tests it moved some heavy elements' by next to nothing, and Bi's in Bi₂Se₃ by over half.", "The remaining notes are on the crystal's structure and ground state.", "r²SCAN puts grey tin, the reference for Sn, about 0.1 eV per atom too far below white tin, the metal (against the real difference in Mehl et al., arXiv:2010.07168). So a metal's formation energy can be about 0.1 eV too high for each Sn atom, as our fit to measured intermetallics also finds, with a wide scatter. That changes its energy above the hull only where elemental Sn is a competing phase."], "caution": "Some of these results are doubtful; see the notes after them.", "structure": {"cell": {"a": 4.733, "c": 7.864}, "sites": [["Sr", "1a", 0, 0, 0], ["Rh", "1b", 0, 0, 0.5], ["Sn", "1c", 0.5, 0.5, 0], ["Sn", "4i", 0, 0.5, 0.3095]], "relaxed_in": "r²SCAN", "starting_structure": "a calculated one from the Alexandria database"}, "values": {"sites": {"Sr": {"Vzz_1e21_V_per_m2": 2.39, "asymmetry": 0.0, "Vzz_axis": "along c", "isotope": "87Sr", "quadrupole_coupling_size_MHz": 17.6, "highest_NQR_line_MHz": 2.94}, "Rh": {"Vzz_1e21_V_per_m2": 1.54, "asymmetry": 0.0}, "Sn1": {"Vzz_1e21_V_per_m2": 15.9, "asymmetry": 0.0}, "Sn2": {"Vzz_1e21_V_per_m2": 16.9, "asymmetry": 0.08}}}, "ground_state": {"method": "r²SCAN", "program": "dft", "energy_above_hull_meV_per_atom": 81, "magnetic_order": "none"}, "notes_on_the_results": {"notes": ["At Rh, Sn1 and Sn2, a coarser mesh of k-points may change the gradient by up to a quarter, or by 0.04 × 10²¹ V/m² where it is small."]}, "run_times": {"this_property": ["r²SCAN single point with electric field gradients (7 atoms, 2,268 k-points): 12 s on 16 vCPUs (AMD EPYC).", "r²SCAN single point with electric field gradients (7 atoms, 1,024 k-points): 16 s on 4 vCPUs (AMD EPYC).", "Together these used 4.3 vCPU-minutes."]}}